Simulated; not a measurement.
{"formula": "CaPb2TeO6", "space_group": "P2_1/c", "property": "orbital make-up of the electronic states", "method": {"name": "r²SCAN, with Löwdin's projections of the states", "program": "our DFT code", "known_error": "In our tests on 61 crystals, our DFT code and VASP agreed within 0.05 eV on a centre and 1 point on a share nine times in ten, but another choice of orbitals often changes a share by 10 to 60% of itself, and typically moves a centre by 0.1 eV, or by 0.3 for an early metal's d and 0.7 for a metal's p."}, "notes": ["Our DFT code projects the states on free atoms' orbitals, made orthogonal by Löwdin's method, and our own script averages over energy, so counts and shares are approximate.", "A shell's centre is the mean energy of the middle 80% of its filled states, over all its element's atoms, and its marks are the means around their 10% and 90% points. Its count includes its share of the bonds, so a formally empty shell has one too.", "What a shell has below the lowest energy that is counted, as in the 2s bands of N, O and F, is left out, so its count can be short.", "Energies are from the valence-band top, and states are counted down to −12 eV, or −17 for Pb 6s and Te 5s. A shell may have gaps between its marks, so its centre is a mean and needn't be a level. Weight in a distant band can pull a mark far out, and the centre too.", "The shares of the highest filled and the lowest empty state are means over any states that are degenerate with them. Those within 0.3 eV can differ, since a flatter band nearby can outweigh that state.", "The rest of the states lies in shells that aren't named, such as most elements' outer s, or in no orbital, as between the atoms. Most metals' empty p shells aren't projected on, so their neighbours' counts and shares take in part of that weight.", "The empty d shell of Ca is projected on for the shares, and not for the counts.", "The d shell of Ca is wide enough to take in part of the neighbours' states, so its weight in the filled states can be too high.", "These states are calculated without spin–orbit coupling, which would split Pb 6p and Te 5p.", "The remaining notes are on the crystal's structure and ground state.", "The gap in r²SCAN is typically 20 to 30% too narrow, by our tests.", "With spin–orbit coupling a gap in r²SCAN is usually too narrow, so it needn't be nearer the real one than the gap without."], "values": {"filled_shells": {"Pb 6s": {"electrons_per_atom": 1.9, "centre_eV": -5.61, "lower_mark_eV": -7.1, "upper_mark_eV": -0.5}, "Pb 6p": {"electrons_per_atom": 1.0, "centre_eV": -2.78, "lower_mark_eV": -4.7, "upper_mark_eV": -1.2}, "Te 5s": {"electrons_per_atom": 0.7, "centre_eV": -9.3, "lower_mark_eV": -9.6, "upper_mark_eV": -8.9}, "Te 5p": {"electrons_per_atom": 1.2, "centre_eV": -5.21, "lower_mark_eV": -5.7, "upper_mark_eV": -4.8}, "O 2p": {"electrons_per_atom": 5.1, "centre_eV": -2.33, "lower_mark_eV": -5.6, "upper_mark_eV": -0.6}}, "shares_within_0.3_eV_of_the_valence_band_top_percent": {"O 2p": 80, "Pb 6s": 15, "Pb 6p": 2, "Ca 3d": 1, "the rest": 2}, "shares_within_0.3_eV_of_the_conduction_band_bottom_percent": {"Pb 6p": 48, "O 2p": 18, "Ca 3d": 8, "Te 5s": 6, "the rest": 19}, "shares_of_the_highest_filled_state_percent": {"O 2p": 83, "Pb 6s": 14, "Pb 6p": 1, "the rest": 2}, "shares_of_the_lowest_empty_state_percent": {"Pb 6p": 49, "O 2p": 16, "Ca 3d": 9, "Te 5s": 5, "the rest": 21}}, "structure": {"cell": {"a": 5.69, "b": 6.109, "c": 10.125, "beta": 124.31}, "sites": [["Ca", "2a", 0, 0, 0], ["Pb", "4e", 0.2249, 0.0536, 0.7292], ["Te", "2d", 0.5, 0, 0.5], ["O", "4e", 0.2147, 0.1854, 0.4907], ["O", "4e", 0.2524, 0.7557, 0.4566], ["O", "4e", 0.3234, 0.0423, 0.273]], "relaxed_in": "r²SCAN", "starting_structure": "a calculated one from the Alexandria database"}, "ground_state": {"method": "r²SCAN", "program": "our DFT code", "energy_above_hull_meV_per_atom": 9, "magnetic_order": "none"}, "notes_on_the_results": {"notes": ["The remaining notes are on the crystal's structure and ground state.", "The crystal lies 9 meV per atom above another structure of this formula, one from OQMD in space group P2_1/c too but with its atoms arranged differently."]}, "run_times": {"this_property": ["Our DFT code, r²SCAN single point with density of states, 2 runs (20 atoms, 60 k-points, 630-point k-mesh for the density of states): 38 to 63 s each on 16 vCPUs (Intel Xeon).", "Of these, the runs added for the analysis of the shells (methods run: r²SCAN) used 10 vCPU-minutes.", "Of these, the runs added for the analysis of the band edges (methods run: r²SCAN) used 17 vCPU-minutes.", "A calculation may also rest on runs that weren't added for it."]}}